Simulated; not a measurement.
{"formula": "Mn5Ru", "space_group": "Cmmm", "property": "altermagnetism and spin splitting", "method": {"name": "r²SCAN", "program": "dft", "known_error": "Its classing of a given order agreed with a second analysis for all 137 antiferromagnets in our tests, so it is as sure as the calculated order and structure."}, "notes": ["The remaining notes are on the crystal's structure and ground state.", "r²SCAN can give a metal moments that are too large, or that the real one lacks, and can choose the wrong order.", "r²SCAN's large moments on Mn made several metals' volumes over 5% too large in our tests."], "caution": "The crystal's structure or ground state is in some doubt; see the notes after the results.", "structure": {"cell": {"a": 4.106, "b": 10.138, "c": 4.086}, "sites": [["Mn", "2a", 0, 0, 0], ["Mn", "4i", 0, 0.3333, 0], ["Mn", "4j", 0, 0.1671, 0.5], ["Ru", "2c", 0.5, 0, 0.5]], "relaxed_in": "r²SCAN", "starting_structure": "a calculated one from the Alexandria database"}, "values": {"is_altermagnet": false, "largest_spin_moment_within_a_sphere_μB": 3.73}, "ground_state": {"method": "r²SCAN", "program": "dft", "energy_above_hull_meV_per_atom": 9, "magnetic_order": "antiferromagnetic"}, "notes_on_the_results": {"notes": ["In the calculated order, spins are opposed in all of the Mn2–Mn3 pairs at 2.65 Å and in all of the Mn3–Mn3 pairs at 2.65 Å. An element's sites are numbered as they come in the structure. The real crystal's pattern can be another.", "It isn't an altermagnet, since a translation takes one spin's atoms to the other's, which makes the two spins' bands the same at every k-point. None of the orders that were searched is one.", "The remaining notes are on the crystal's structure and ground state.", "The crystal's relaxation moved far from the starting structure."]}}